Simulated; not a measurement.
{"material": "amorphous Hf₀.₉B₀.₁O₁.₉₅ on monolayer MoS₂", "family": "amorphous insulators on monolayer channels", "design": {"channel": "MoS2", "host": "Hf", "guest": "B", "share": 0.1, "nitrogen": 0}, "what": "one cell of amorphous Hf₀.₉B₀.₁O₁.₉₅", "formula": "Hf31B4O68", "method": "Quenched from the melt with the learned potential PET-MAD, which also gave the vibrations, and relaxed with its cell in r²SCAN (our DFT code). The gap with vibrations is from one snapshot, so its difference from the gap at rest is noisy. A gap is at Γ. It passes over one filled level for every 20 anions, and up to as many empty ones that are spread over fewer than ten atoms. The optical permittivity is from r²SCAN in VASP.", "check_against_measurements": {"summary": "This method failed its check, against 20 barriers for holes by photoemission on MoS₂ and WS₂ of one or more layers. A change of insulator was 1.31 eV off (root mean square), where 0.5 was allowed and predicting no change gives 1.28. The values were 1.0 eV off, and the worst, one each of TiO₂ and ZnO, 2.5 eV. Three changes of channel on silica were 0.95 eV off, against 0.57. Six conduction edges by internal photoemission were from 0.4 eV too low to 1.4 eV too high. These figures are from before hydrogen was tethered to the anions in the melt. The channel's gap, which the barrier for electrons subtracts, is unchecked, as are the density, the permittivity and the bonds.", "properties": {}}, "caveats": ["By our own rule, a cell is partly crystallised if its cations' strongest Bragg peak is over half a perfect crystal's. Glassy ones have 0.15 to 0.4 of it, and some lie between.", "The hybrid's gaps of these glasses can miss those of real films by about 2 eV either way. Silica's is 9.9 eV against a measured 8.9 (Afanas'ev and Stesmans, 2000)."], "quench_ps": 13.8, "partly_crystallised": false, "density_g_cm3": 8.368, "optical_permittivity_zz": 3.917, "gap_ev": {"r2scan": 4.481, "hse06": 5.62, "dielectric_dependent_pbe0": 6.441, "dielectric_dependent_pbe0_with_vibrations": 6.094}, "cations": {"B": {"anions_around": 3.25, "median_bond_angstrom": 1.393}, "Hf": {"anions_around": 6.452, "median_bond_angstrom": 2.108}}, "largest_force_left_ev_angstrom": 0.058, "structure_from_learned_potential": {"lattice_angstrom": [[10.963, 0.0, 0.0], [0.0, 10.963, 0.0], [0.0, 0.0, 10.963]], "sites_fractional": [["B", 0.7144, 0.8381, 0.3668], ["O", 0.3888, 0.1725, 0.3062], ["Hf", 0.1189, 0.5046, 0.7813], ["Hf", 0.5036, 0.5669, 0.1938], ["Hf", 0.7032, 0.3613, 0.2713], ["Hf", 0.1994, 0.2166, 0.5666], ["O", 0.3793, 0.5056, 0.3358], ["O", 0.713, 0.1218, 0.7297], ["O", 0.234, 0.0243, 0.1333], ["O", 0.3685, 0.3091, 0.5582], ["O", 0.4501, 0.9823, 0.8432], ["O", 0.4862, 0.512, 0.6494], ["Hf", 0.9082, 0.6428, 0.3157], ["O", 0.699, 0.8145, 0.4933], ["Hf", 0.3632, 0.0719, 0.9953], ["O", 0.8795, 0.7305, 0.9331], ["O", 0.6898, 0.8703, 0.8182], ["Hf", 0.5365, 0.8336, 0.9171], ["O", 0.2195, 0.3337, 0.377], ["Hf", 0.2091, 0.5322, 0.411], ["B", 0.014, 0.7744, 0.6851], ["Hf", 0.3609, 0.6817, 0.6652], ["O", 0.0532, 0.687, 0.7666], ["O", 0.7909, 0.7758, 0.296], ["O", 0.8888, 0.7729, 0.665], ["O", 0.5137, 0.413, 0.88], ["Hf", 0.501, 0.1054, 0.7177], ["O", 0.3919, 0.7031, 0.1567], ["O", 0.1418, 0.578, 0.9619], ["O", 0.8262, 0.3153, 0.1244], ["O", 0.2126, 0.0321, 0.8894], ["Hf", 0.8372, 0.4675, 0.0322], ["O", 0.4057, 0.2177, 0.8536], ["O", 0.0227, 0.2696, 0.5741], ["Hf", 0.9115, 0.3995, 0.5078], ["Hf", 0.0366, 0.7164, 0.0377], ["O", 0.6329, 0.9236, 0.3233], ["O", 0.5204, 0.7308, 0.753], ["O", 0.7901, 0.5227, 0.4128], ["Hf", 0.4228, 0.3313, 0.3806], ["Hf", 0.6136, 0.5658, 0.4971], ["O", 0.5916, 0.6349, 0.3306], ["Hf", 0.8742, 0.1516, 0.2325], ["O", 0.3151, 0.5406, 0.808], ["O", 0.1065, 0.0752, 0.6574], ["Hf", 0.4975, 0.8686, 0.4759], ["O", 0.2256, 0.5724, 0.5855], ["O", 0.2025, 0.3445, 0.7268], ["O", 0.4738, 0.6924, 0.5133], ["O", 0.3448, 0.8585, 0.596], ["Hf", 0.3127, 0.6458, 0.9813], ["Hf", 0.8237, 0.9079, 0.9515], ["O", 0.292, 0.2357, 0.0732], ["O", 0.334, 0.0933, 0.6457], ["O", 0.2075, 0.7833, 0.0502], ["O", 0.5946, 0.3896, 0.4314], ["O", 0.9931, 0.1813, 0.8793], ["Hf", 0.582, 0.5663, 0.8074], ["O", 0.5192, 0.3623, 0.2049], ["O", 0.8834, 0.0236, 0.5674], ["O", 0.8872, 0.9823, 0.7957], ["Hf", 0.9357, 0.1457, 0.71], ["Hf", 0.4467, 0.3266, 0.0319], ["O", 0.8013, 0.2953, 0.6441], ["O", 0.9687, 0.5037, 0.6529], ["O", 0.3677, 0.487, 0.0673], ["O", 0.6868, 0.5048, 0.1437], ["O", 0.9242, 0.0167, 0.3345], ["O", 0.7375, 0.5384, 0.8924], ["Hf", 0.2991, 0.8542, 0.2077], ["O", 0.0112, 0.7653, 0.4243], ["Hf", 0.0355, 0.9648, 0.4628], ["B", 0.6969, 0.2381, 0.6802], ["O", 0.0262, 0.5059, 0.3968], ["Hf", 0.7575, 0.9232, 0.6517], ["O", 0.5127, 0.6561, 0.966], ["Hf", 0.0742, 0.0783, 0.0014], ["O", 0.6634, 0.8729, 0.0458], ["O", 0.154, 0.107, 0.4196], ["O", 0.1518, 0.8958, 0.3277], ["Hf", 0.2397, 0.9432, 0.7236], ["O", 0.2955, 0.781, 0.8185], ["O", 0.0933, 0.8545, 0.6349], ["Hf", 0.8647, 0.6074, 0.77], ["O", 0.2062, 0.6921, 0.3253], ["O", 0.5279, 0.1497, 0.0553], ["O", 0.8584, 0.2915, 0.3631], ["O", 0.7981, 0.0472, 0.0906], ["O", 0.0305, 0.7517, 0.2156], ["O", 0.9336, 0.5747, 0.138], ["O", 0.5772, 0.2748, 0.676], ["B", 0.102, 0.7763, 0.3263], ["O", 0.0468, 0.1763, 0.1588], ["O", 0.7137, 0.5833, 0.6619], ["Hf", 0.2169, 0.1743, 0.2553], ["O", 0.4434, 0.9258, 0.0775], ["O", 0.3991, 0.9165, 0.3397], ["O", 0.9574, 0.4758, 0.881], ["Hf", 0.3896, 0.3729, 0.7354], ["O", 0.0009, 0.915, 0.0164], ["O", 0.5767, 0.9845, 0.6001], ["Hf", 0.6205, 0.0231, 0.1577], ["O", 0.6821, 0.1722, 0.2582]]}, "structure_after_r2scan": {"lattice_angstrom": [[11.343, 0.151, 0.093], [0.151, 11.059, 0.114], [0.093, 0.114, 10.546]], "sites_fractional": [["B", 0.7143, 0.8366, 0.3678], ["O", 0.3874, 0.1836, 0.3023], ["Hf", 0.1214, 0.511, 0.7792], ["Hf", 0.5095, 0.569, 0.1776], ["Hf", 0.7082, 0.3678, 0.2781], ["Hf", 0.2028, 0.2164, 0.5709], ["O", 0.3749, 0.503, 0.345], ["O", 0.6902, 0.1102, 0.718], ["O", 0.2362, 0.0276, 0.1352], ["O", 0.3927, 0.2804, 0.5734], ["O", 0.4634, 0.993, 0.8306], ["O", 0.4883, 0.5145, 0.6494], ["Hf", 0.9114, 0.6447, 0.3216], ["O", 0.6968, 0.8147, 0.4979], ["Hf", 0.3642, 0.0706, 0.985], ["O", 0.8723, 0.7273, 0.9394], ["O", 0.6928, 0.8543, 0.8131], ["Hf", 0.5341, 0.8371, 0.9144], ["O", 0.2273, 0.3331, 0.4015], ["Hf", 0.2059, 0.5307, 0.4124], ["B", 0.0113, 0.7789, 0.6877], ["Hf", 0.3643, 0.6806, 0.6618], ["O", 0.0491, 0.6904, 0.7739], ["O", 0.7901, 0.7738, 0.2957], ["O", 0.8913, 0.7818, 0.668], ["O", 0.5127, 0.4143, 0.8873], ["Hf", 0.4918, 0.1217, 0.6927], ["O", 0.3815, 0.6952, 0.1602], ["O", 0.1471, 0.575, 0.966], ["O", 0.834, 0.3178, 0.1245], ["O", 0.2166, 0.027, 0.8864], ["Hf", 0.8437, 0.4719, 0.0345], ["O", 0.4046, 0.2218, 0.8492], ["O", 0.027, 0.2725, 0.5814], ["Hf", 0.9155, 0.3974, 0.5116], ["Hf", 0.0336, 0.7123, 0.0318], ["O", 0.6336, 0.9228, 0.3205], ["O", 0.5133, 0.7248, 0.7592], ["O", 0.79, 0.5177, 0.4111], ["Hf", 0.4276, 0.3338, 0.3856], ["Hf", 0.6151, 0.5663, 0.4958], ["O", 0.5903, 0.6314, 0.3208], ["Hf", 0.8811, 0.1571, 0.2327], ["O", 0.3146, 0.5422, 0.8089], ["O", 0.1034, 0.0709, 0.6526], ["Hf", 0.4952, 0.8706, 0.4679], ["O", 0.2236, 0.5794, 0.5891], ["O", 0.21, 0.353, 0.7177], ["O", 0.4811, 0.6957, 0.5112], ["O", 0.3421, 0.8544, 0.5862], ["Hf", 0.3078, 0.6476, 0.9828], ["Hf", 0.8169, 0.9044, 0.9551], ["O", 0.2909, 0.2377, 0.0687], ["O", 0.3222, 0.083, 0.6408], ["O", 0.1974, 0.7804, 0.0505], ["O", 0.5941, 0.3916, 0.4358], ["O", 0.0026, 0.1692, 0.8823], ["Hf", 0.5867, 0.5637, 0.8138], ["O", 0.5273, 0.368, 0.2051], ["O", 0.8852, 0.0245, 0.5682], ["O", 0.8678, 0.9931, 0.8013], ["Hf", 0.942, 0.1421, 0.7104], ["Hf", 0.4428, 0.3227, 0.0401], ["O", 0.8057, 0.2815, 0.6599], ["O", 0.9685, 0.5114, 0.6502], ["O", 0.3674, 0.4844, 0.0712], ["O", 0.6934, 0.504, 0.1421], ["O", 0.9278, 0.0152, 0.3306], ["O", 0.7422, 0.5342, 0.89], ["Hf", 0.2933, 0.8482, 0.2043], ["O", 0.0091, 0.7629, 0.4291], ["Hf", 0.0379, 0.9689, 0.4636], ["B", 0.6967, 0.2329, 0.6868], ["O", 0.0273, 0.5006, 0.3978], ["Hf", 0.7493, 0.9351, 0.6496], ["O", 0.5247, 0.6536, 0.982], ["Hf", 0.0793, 0.062, 0.0067], ["O", 0.6516, 0.8944, 0.0433], ["O", 0.1535, 0.108, 0.4163], ["O", 0.1475, 0.8914, 0.3259], ["Hf", 0.2364, 0.9376, 0.7174], ["O", 0.2941, 0.7783, 0.817], ["O", 0.0911, 0.855, 0.6357], ["Hf", 0.8631, 0.6138, 0.7671], ["O", 0.198, 0.6889, 0.3227], ["O", 0.5182, 0.1404, 0.064], ["O", 0.8605, 0.2894, 0.3697], ["O", 0.8025, 0.0495, 0.0937], ["O", 0.0258, 0.7523, 0.2141], ["O", 0.9358, 0.575, 0.1428], ["O", 0.5874, 0.2867, 0.6864], ["B", 0.0964, 0.7745, 0.3262], ["O", 0.0506, 0.1734, 0.1594], ["O", 0.7133, 0.587, 0.6597], ["Hf", 0.2204, 0.1771, 0.2509], ["O", 0.414, 0.9037, 0.0492], ["O", 0.4009, 0.9168, 0.3246], ["O", 0.9636, 0.486, 0.884], ["Hf", 0.3932, 0.3801, 0.739], ["O", 0.9952, 0.9085, 0.0075], ["O", 0.5658, 0.993, 0.5814], ["Hf", 0.6345, 0.0393, 0.1651], ["O", 0.6902, 0.1807, 0.264]]}, "run_times": ["r²SCAN and HSE06 on the channel in our DFT code, 2 runs (3 to 12 atoms): 8 to 30 s each on 16 vCPUs (AMD EPYC, Intel Xeon).", "melt, quench and vibrations of the glass with PET-MAD, 6 runs (103 atoms): 1,745 to 2,161 s each on 4 vCPUs (AMD EPYC).", "r²SCAN relaxation of the glass in our DFT code, 6 runs (103 atoms): 133 to 695 s each on 16 vCPUs (AMD EPYC, Intel Xeon).", "levels of the glass in our DFT code, once with HSE06 and twice with dielectric-dependent PBE0, 6 runs (103 atoms): 471 to 980 s each on 16 vCPUs (AMD EPYC).", "melt and quench of the film with PET-MAD, 16 runs (124 atoms): 748 to 2,413 s each on 4 vCPUs (AMD EPYC, Intel Xeon).", "relaxation of the sheet on the film with PET-MAD and D3, 16 runs (160 atoms): 231 to 644 s each on 4 vCPUs (AMD EPYC, Intel Xeon).", "r²SCAN+rVV10 relaxation of the stack in our DFT code, 15 runs (160 atoms): 90 to 228 s each on 16 vCPUs (AMD EPYC, Intel Xeon).", "r²SCAN+rVV10 relaxation of the stack in our DFT code, with no result as it stopped with an error, 2 runs: 203 s each on 16 vCPUs (Intel Xeon)."]}